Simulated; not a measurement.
{"formula": "Pd2As", "space_group": "Cmc2_1", "property": "Seebeck coefficient against doping and temperature", "of": {"carriers": "holes"}, "method": {"name": "Boltzmann equation at a constant relaxation time, on HSE06's bands with spin–orbit coupling, as our own script fitted them to its levels and r²SCAN's", "program": "The DFT code and BoltzTraP2 26.3.1", "known_error": "In our tests on five undoped semimetals at 300 K, it had the wrong sign in two, and missed the measured coefficients by 8 to 79 μV/K, while it gave another, Fe₂VAl, a false gap of about 1 eV. In later tests with the DFT code on ScAs and WSi₂, whose bands overlap by over 1 eV, it had the right signs, and missed their small coefficients by up to 7 μV/K. Our only test on a doped crystal whose bands overlap by over 0.1 eV in r²SCAN was Cu₃SbSe₄, which is really a semiconductor, and there it missed measured coefficients by up to 370 μV/K. Our checks add no k-points between the lines that a note describes, so a value can occasionally be off by several times what they show, above all where many bands cross near an edge, as in a supercell."}, "notes": ["Each mass is that of one parabolic band with as many holes and the same conductivity or Seebeck coefficient. Those are of the holes alone, and count the undoped crystal's own among them.", "The values without an axis are for grains of all orientations side by side.", "While one sign of carrier conducts, the coefficient depends on how the relaxation time changes with energy, and not on its length. The second set of values has scattering in proportion to the density of states, which in doped crystals missed measurements by more, nearly always falling short, and sometimes had the wrong sign. Among undoped semimetals it had the measured sign in CoSi, NbP, NbAs, TaAs and ScAs, but on r²SCAN's bands not in Fe₂VAl.", "Doping only moves the Fermi level in the static crystal's bands, which is crude at 10²¹ per cm³. Phonon drag and polarons are left out, and whether the crystal can be so doped or so heated isn't calculated."], "caution": "Some of these results are doubtful; see the notes after them.", "structure": {"cell": {"a": 3.384, "b": 16.879, "c": 6.575}, "sites": [["Pd", "4a", 0, 0.04, 0], ["Pd", "4a", 0, 0.1677, 0.3727], ["Pd", "4a", 0, 0.3233, 0.5218], ["Pd", "4a", 0, 0.4161, 0.159], ["As", "4a", 0, 0.2016, 0.7533], ["As", "4a", 0, 0.4414, 0.7866]], "relaxed_in": "r²SCAN", "starting_structure": "a measured one from the Crystallography Open Database"}, "values": {"net_doping_per_cm3": [1e+18, 1e+19, 1e+20, 1e+21], "seebeck_coefficient_microvolt_per_K": {"300 K": [-5, -5, -5, -3], "600 K": [-4, -4, -4, 1], "900 K": [0, 0, 1, 6]}, "seebeck_coefficient_with_scattering_by_density_of_states_microvolt_per_K": {"300 K": [4, 4, 4, -6], "600 K": [1, 1, 0, -10], "900 K": [-4, -4, -5, -12]}, "seebeck_coefficient_by_axis_microvolt_per_K": {"a": {"300 K": [-7, -7, -7, 0], "600 K": [-6, -6, -6, 5], "900 K": [-2, -2, -1, 8]}, "b": {"300 K": [-2, -2, -3, -6], "600 K": [0, 0, 0, -1], "900 K": [6, 6, 6, 7]}, "c": {"300 K": [-7, -7, -7, -4], "600 K": [-7, -7, -7, 0], "900 K": [-3, -3, -3, 4]}}, "conductivity_over_relaxation_time_1e18_per_ohm_m_s": {"300 K": [200, 200, 200, 190], "600 K": [200, 200, 200, 200], "900 K": [200, 200, 200, 200]}, "conductivity_over_relaxation_time_by_axis_1e18_per_ohm_m_s": {"a": {"300 K": [210, 210, 200, 200], "600 K": [210, 210, 210, 210], "900 K": [220, 220, 220, 220]}, "b": {"300 K": [210, 210, 210, 200], "600 K": [200, 200, 200, 200], "900 K": [200, 200, 200, 200]}, "c": {"300 K": [190, 190, 190, 180], "600 K": [190, 190, 190, 190], "900 K": [200, 200, 200, 200]}}, "undoped_seebeck_coefficient_microvolt_per_K": {"300 K": -5, "600 K": -4, "900 K": 0}, "undoped_seebeck_coefficient_with_scattering_by_density_of_states_microvolt_per_K": {"300 K": 4, "600 K": 1, "900 K": -4}, "undoped_seebeck_coefficient_by_axis_microvolt_per_K": {"a": {"300 K": -7, "600 K": -6, "900 K": -2}, "b": {"300 K": -2, "600 K": 1, "900 K": 6}, "c": {"300 K": -7, "600 K": -7, "900 K": -3}}, "undoped_conductivity_over_relaxation_time_1e18_per_ohm_m_s": {"300 K": 200, "600 K": 200, "900 K": 200}, "undoped_conductivity_over_relaxation_time_by_axis_1e18_per_ohm_m_s": {"a": {"300 K": 210, "600 K": 210, "900 K": 220}, "b": {"300 K": 210, "600 K": 200, "900 K": 200}, "c": {"300 K": 190, "600 K": 190, "900 K": 200}}, "undoped_carriers_of_each_sign_per_cm3": {"300 K": 1.1e+21, "600 K": 1.2e+21, "900 K": 1.3e+21}, "fermi_level_below_the_valence_band_top_eV": {"300 K": [0.41, 0.41, 0.41, 0.49], "600 K": [0.41, 0.41, 0.42, 0.48], "900 K": [0.41, 0.41, 0.41, 0.48]}, "conductivity_mass_in_electron_masses": {"300 K": [0.4, 0.4, 0.4, 0.42], "600 K": [0.41, 0.41, 0.41, 0.43], "900 K": [0.44, 0.44, 0.44, 0.46]}, "seebeck_mass_in_electron_masses": {"300 K": [1.2, 1.2, 1.2, 1.3], "600 K": [1.3, 1.3, 1.3, 1.5], "900 K": [1.3, 1.3, 1.3, 1.5]}, "highest_power_factor_over_relaxation_time_1e10_W_per_m_K2_s": {"600 K": null, "900 K": 0.86}, "doping_at_that_power_factor_per_cm3": {"600 K": null, "900 K": 1e+21}, "seebeck_coefficient_at_that_power_factor_microvolt_per_K": {"600 K": null, "900 K": 6}, "overlap_of_these_bands_eV": 0.86}, "ground_state": {"method": "r²SCAN", "program": "dft", "energy_above_hull_meV_per_atom": 1, "magnetic_order": "none"}, "notes_on_the_results": {"notes": ["The bands are r²SCAN's, corrected by a fit to HSE06's own levels at 54 k-points. Near the edges the fit misses a point that is left out of it by about 18 meV, on average.", "The bands have an overlap of 0.86 eV, against an overlap of 0.69 eV in r²SCAN with spin–orbit coupling. A narrow gap or an overlap can change much with the method, and these results with it.", "Within 0.3 eV of their top, the valence bands have maxima at a point near k = (0.19, 0.01, 0.42) (4 valleys, in one spin–orbit branch), at a point near k = (0.18, 0.01, 0.5) (2 valleys, 0.07 eV lower) and at a point near k = (0.24, 1, 0) (2 valleys, in one spin–orbit branch, 0.30 eV lower). Here k is in the reciprocal axes of the conventional cell. Valleys with a barrier of under 15 meV between them count as one. Where the coupling parts the spins, a valley that is named for a point may lie beside it. Where two bands cross, the interpolation can make the crossing look like a valley.", "The sums count the calculated bands' states within 1.2 eV of the band edges, with BoltzTraP2's limit on the Fermi function's argument (fd._FD_XMAX) set to 60. For the second set, our script finds the mean squared velocity at each energy in bins of 0.005 meV, on up to eight randomly shifted k-meshes.", "BoltzTraP2 interpolated the bands from 2,457 k-points that symmetry leaves distinct, and misses further points near the edges by about 3 meV. The crystal's lattice planes lie up to 8.4 Å apart, so each k-point near a band edge was put on a line of 16 across the zone, at right angles to those planes. As a check, the sums were repeated with lines of half as many, and with a Fourier series that is smoother from one line to the next, and on a coarser mesh of the interpolated bands, each time with other random shifts. That changes the given tables of Seebeck coefficients and conductivities by 1% or less, with a coefficient's size taken as at least 86 μV/K and at most 500. Any that it changes by over 5%, or doesn't give, is null, as is an axis's coefficient wherever its conductivity is. So is any mass or power factor that rests on one, or itself changes by over 10%, or whose best doping isn't settled.", "If the real crystal has a gap, even HSE06 may leave it too narrow or closed, since the structure was relaxed without one, which can move the bonds that set it.", "The undoped crystal's own electrons and holes change the coefficient by 10 μV/K or more up to 10²¹ per cm³ at 300 K, up to 10²¹ at 600 K and up to 10²¹ at 900 K, and the second set's often at heavier doping and lower temperature too. Those values, of which some even have their sign reversed, hang on the overlap, and on giving electrons and holes the same relaxation time.", "The undoped values hang on the overlap, and the coefficient above all on the assumption that electrons and holes have the same relaxation time. At 300 and 600 K the two sets disagree even in its sign, so the bands alone don't settle it.", "The highest power factor is sought among the dopings of 10¹⁷ to 10²¹ per cm³ that give the coefficient the carriers' own sign, and leave the Fermi level within 0.5 eV of the overlap. At 900 K it is still rising at one of those limits. At 300 K there is no such doping. At 900 K its coefficient is under 100 μV/K in size, so the carriers' own conduction of heat would leave a poor thermoelectric."]}, "run_times": {"this_property": ["r²SCAN+SOC single point with band energies, 18 runs (12 atoms, 320 k-points): from 47 s (bands at 47 k-points) to 82 s (bands at 64 k-points) on 16 vCPUs (AMD EPYC), summing to 21 min.", "Gaussian-process model of a hybrid's correction to the bands, 4 runs: 3 to 5 s each on 4 vCPUs (AMD EPYC), summing to 15 s.", "HSE06+SOC single point with band energies, 7 runs (12 atoms, 36 k-points, bands at 6 k-points, light settings): 2.0 to 2.5 min each on 32 vCPUs (AMD EPYC), summing to 16 min.", "r²SCAN+SOC single point with band energies, 22 runs (12 atoms, 320 k-points): from 87 s to 4.0 min (both of those: bands at 75 k-points) on 16 vCPUs (Intel Xeon), summing to 53 min.", "BoltzTraP2, band interpolation and Boltzmann transport, 2 runs (12 atoms, 26 bands, 2,457 irreducible k-points): 2.7 to 4.2 min each on 16 vCPUs.", "BoltzTraP2, band interpolation and Boltzmann transport, 2 runs (12 atoms, 26 bands): 1.7 min (2,457 irreducible k-points) and 2.7 min (2,013 irreducible k-points) on 4 vCPUs (AMD EPYC).", "BoltzTraP2, band interpolation and search for valleys (12 atoms, 26 bands, 810 irreducible k-points): 39 s on 4 vCPUs (AMD EPYC).", "Together these used 30 vCPU-hours."]}}